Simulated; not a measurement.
{"formula": "Ag2Mo3Te3O16", "space_group": "C2", "property": "orbital make-up of the electronic states", "method": {"name": "r²SCAN, with Löwdin's projections of the states", "program": "our DFT code", "known_error": "In our tests on 61 crystals, our DFT code and VASP agreed within 0.05 eV on a centre and 1 point on a share nine times in ten, but another choice of orbitals often changes a share by 10 to 60% of itself, and typically moves a centre by 0.1 eV, or by 0.3 for an early metal's d and 0.7 for a metal's p."}, "notes": ["Our DFT code projects the states on free atoms' orbitals, made orthogonal by Löwdin's method, and our own script averages over energy, so counts and shares are approximate.", "A shell's centre is the mean energy of the middle 80% of its filled states, over all its element's atoms, and its marks are the means around their 10% and 90% points. Its count includes its share of the bonds, so a formally empty shell has one too.", "What a shell has below the lowest energy that is counted, as in the 2s bands of N, O and F, is left out, so its count can be short.", "Energies are from the valence-band top, and states are counted down to −12 eV, or −17 for Te 5s. A shell may have gaps between its marks, so its centre is a mean and needn't be a level. Weight in a distant band can pull a mark far out, and the centre too.", "The shares of the highest filled and the lowest empty state are means over any states that are degenerate with them. Those within 0.3 eV can differ, since a flatter band nearby can outweigh that state.", "The rest of the states lies in shells that aren't named, such as most elements' outer s, or in no orbital, as between the atoms. Most metals' empty p shells aren't projected on, so their neighbours' counts and shares take in part of that weight.", "These states are calculated without spin–orbit coupling, which would split Te 5p.", "The remaining notes are on the crystal's structure and ground state.", "r²SCAN puts Cu's and Ag's filled d levels too high, so such a compound's gap is typically 0.8 to 1.5 eV too narrow, and can close."], "values": {"filled_shells": {"Ag 4d": {"electrons_per_atom": 9.9, "centre_eV": -1.28, "lower_mark_eV": -3.0, "upper_mark_eV": -0.3}, "Mo 4d": {"electrons_per_atom": 3.4, "centre_eV": -4.93, "lower_mark_eV": -6.6, "upper_mark_eV": -3.0}, "Te 5s": {"electrons_per_atom": 1.4, "centre_eV": -8.66, "lower_mark_eV": -11.6, "upper_mark_eV": -1.7}, "Te 5p": {"electrons_per_atom": 1.8, "centre_eV": -4.99, "lower_mark_eV": -7.1, "upper_mark_eV": -1.7}, "O 2p": {"electrons_per_atom": 4.8, "centre_eV": -3.45, "lower_mark_eV": -6.2, "upper_mark_eV": -1.4}}, "shares_within_0.3_eV_of_the_valence_band_top_percent": {"Ag 4d": 63, "O 2p": 30, "Mo 4d": 3, "Te 5p": 1, "the rest": 3}, "shares_within_0.3_eV_of_the_conduction_band_bottom_percent": {"Mo 4d": 56, "O 2p": 30, "Te 5p": 7, "Ag 4d": 1, "the rest": 7}, "shares_of_the_highest_filled_state_percent": {"Ag 4d": 63, "O 2p": 32, "Mo 4d": 2, "the rest": 2}, "shares_of_the_lowest_empty_state_percent": {"Mo 4d": 41, "Te 5p": 20, "O 2p": 18, "the rest": 21}}, "structure": {"cell": {"a": 10.342, "b": 11.291, "c": 7.426, "beta": 127.8}, "sites": [["Ag", "2a", 0, 0, 0], ["Ag", "2b", 0, 0.4382, 0.5], ["Mo", "2a", 0, 0.5311, 0], ["Mo", "4c", 0.2258, 0.6935, 0.4706], ["Te", "2b", 0, 0.942, 0.5], ["Te", "4c", 0.2256, 0.7764, 1.0007], ["O", "4c", 0.0297, 0.6843, 0.8385], ["O", "4c", 0.0547, 0.4366, 0.8721], ["O", "4c", 0.0649, 0.2036, 0.3521], ["O", "4c", 0.1077, 0.9186, 0.8387], ["O", "4c", 0.161, 0.8304, 0.5577], ["O", "4c", 0.1973, 0.5911, 0.6166], ["O", "4c", 0.2141, 0.5794, 0.2598], ["O", "4c", 0.2323, 0.8232, 0.246]], "relaxed_in": "r²SCAN", "starting_structure": "a measured one from the Crystallography Open Database"}, "ground_state": {"method": "r²SCAN", "program": "our DFT code", "energy_above_hull_meV_per_atom": 8, "magnetic_order": "none"}, "run_times": {"this_property": ["Our DFT code, r²SCAN single point with density of states (24 atoms, 80 k-points, 810-point k-mesh for the density of states): 2.0 min on 16 vCPUs (AMD EPYC)."]}}